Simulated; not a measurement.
{"formula": "InAl3P4", "space_group": "P-43m", "property": "a dopant's or impurity's charge states, levels and formation energy", "of": {"defect": "Li on Al's site"}, "series": ["Guests on Al's site in InAl3P4 (P-43m)", "Li on Al's site in different crystals"], "results": {"r²SCAN": {"method": {"name": "r²SCAN supercell at one k-point, searched from several starting structures in PBEsol, corrected for its size, and set against HSE06's band edges, with the energies of the states that are stable or nearly so from a larger supercell of 96 atoms", "program": "VASP 6.6.1 for the supercells and the alignment of the band edges, and our DFT code for the host's permittivities, gap in HSE06 and competing phases, with our own scripts for the search, the relaxations and the size correction", "known_error": "As it's run here, against 16 measured levels of s and p elements on a site (12 in Si or Ge), this method was 0.09 eV off on average, or 7% of the gap (34% at worst), where guessing mid-gap is 31% off. That passed our mark. It gave no value for 2 more. The tests of the method as it's run here weren't blind: the calculation, and our rules for which values count, were refined after results on those cases had been seen, though nothing was fitted to them. Localised holes have come out as much as 0.8 eV too deep, which for Zn in Ga₂O₃ was 108% of the measured depth. Formation energies were checked only for 8 interstitial 3d metals in Si, and were 0.43 eV (16%) from measured ones on average, and mostly too low.", "formation_energies": "They are VASP's, all lowered by 0.02 eV, which is our DFT code's difference from it on single points at a charge of −2, each with its own elements. That is because VASP's PAW files here are lighter."}, "values": {"host_band_gap_in_HSE06_eV": 2.4, "stable_charges": [4, 0, -1, -2], "further_charges_may_be_stable": true, "transition_levels": [{"charges": "+4/0", "above_valence_band_eV": null, "below_conduction_band_eV": null}, {"charges": "0/-1", "above_valence_band_eV": null, "below_conduction_band_eV": null}, {"charges": "-1/-2", "rests_on": "the carrier's orbital in the distorted cell without it, which avoids self-interaction", "above_valence_band_eV": 0.98, "below_conduction_band_eV": 1.43, "kind": "hole localised at the defect"}], "formation_energy_with_fermi_level_at_valence_band_top_eV": {"+4": 1.96, "+3": 2.27, "+2": 2.33, "+1": 2.76, "0": 2.6, "-1": 3.17, "-2": 4.14}, "formation_energy_with_fermi_level_in_mid_gap_eV": 1.74, "growth_for_these_energies": {"favours_the_defect": "most", "chemical_potentials_from_elements_at_0_K_eV": {"Li": -1.19, "Al": -1.38}, "in_equilibrium_with": ["the phases into which the crystal would decompose, in its place", "solid LiP₂ (structure by analogy)", "solid AlP from the Materials Project", "solid Li₃AlP₂ from our own calculations"]}, "unpaired_electrons": {"+4": 0, "0": 2, "-1": 1, "-2": 0}}, "bader_charges": {"method": "Bader's partition of r²SCAN's density in our DFT code, on VASP's structures and spins, in units of e. They are usually much smaller than formal charges.", "by_the_cell's_charge": {"+4": {"guest": 0.87, "atom_that_it_replaces": 2.2, "nearest_neighbours": [{"element": "In", "count": 1, "mean_charge": 0.92, "in_the_perfect_crystal": 0.95}, {"element": "Al", "count": 2, "mean_charge": 2.19, "in_the_perfect_crystal": 2.2}, {"element": "P", "count": 7, "mean_charge": -1.32, "in_the_perfect_crystal": -1.89}]}, "0": {"guest": 0.86, "atom_that_it_replaces": 2.2, "nearest_neighbours": [{"element": "P", "count": 4, "mean_charge": -1.61, "in_the_perfect_crystal": -1.89}]}, "−2": {"guest": 0.85, "atom_that_it_replaces": 2.2, "nearest_neighbours": [{"element": "P", "count": 4, "mean_charge": -1.81, "in_the_perfect_crystal": -1.89}]}}}, "second_code": {"method": "Our DFT code repeated the stable states in r²SCAN as single points on VASP's structures and spins, with its own PAW files and its own energies of the elements. It then searched each for a lower electronic state, with the spin free and the atoms held. The structures, the band edges, any change in a larger supercell and any hydrogen-like estimate are taken from the first calculation, so those aren't checked. For a localised carrier only the closed shell at its structure was repeated, since its energy is taken from that.", "levels_above_valence_band": {"(−1/−2)": {"VASP_eV": 0.98, "dft_eV": 0.96, "difference_as_percent_of_the_gap": -0.5}}, "formation_energy_from_the_elements_in_mid_gap": {"VASP_eV": 1.95, "dft_eV": 1.93, "difference_as_percent": -1.1}, "search_by_charge": {"+4": "It found no state more than 0.05 eV lower.", "0": "It found no state more than 0.05 eV lower.", "−2": "It found no state more than 0.05 eV lower."}}}, "HSE06": {"method": {"name": "HSE06 supercell at one k-point, with the atoms relaxed from where r²SCAN left them after a search in PBEsol, and corrected for its size, with r²SCAN's changes of energy in a larger supercell of 96 atoms", "program": "Our DFT code, after the semilocal runs in VASP 6.6.1, with our own scripts for the search, the relaxations and the size correction", "known_error": "As it's run here, against 18 measured levels of s and p elements on a site (13 in Si or Ge), this method was 0.08 eV off on average, or 9% of the gap (36% at worst), and mostly too high, where guessing mid-gap is 32% off. That passed our mark. The tests of the method as it's run here weren't blind: the calculation, and our rules for which values count, were refined after results on those cases had been seen, though nothing was fitted to them. It usually binds a localised hole less deeply than the study in r²SCAN does."}, "values": {"host_band_gap_eV": 2.4, "stable_charges": [4, 2, 0, -1, -2], "transition_levels": [{"charges": "+4/+2", "above_valence_band_eV": 0.19, "below_conduction_band_eV": 2.22}, {"charges": "+2/0", "above_valence_band_eV": 0.3, "below_conduction_band_eV": 2.1}, {"charges": "0/-1", "above_valence_band_eV": 0.43, "below_conduction_band_eV": 1.97}, {"charges": "-1/-2", "above_valence_band_eV": 0.82, "below_conduction_band_eV": 1.58}], "capture_of_a_carrier": {"charge_before": -1, "captures": "electron", "zero_phonon_line_eV": 1.58, "relaxation_energy_eV": 0.32, "mean_phonon_energy_meV": 37, "huang_rhys_factor": 8.8, "classical_barrier_to_nonradiative_capture_eV": 1.24, "emission_peak_if_radiative_eV": 1.26, "emission_width_at_300_K_eV": 0.33}}}, "DD-RSH-CAM": {"method": {"name": "DD-RSH-CAM supercell at one k-point, with the atoms relaxed from where r²SCAN left them after a search in PBEsol, and corrected for its size, with r²SCAN's changes of energy in a larger supercell of 96 atoms", "program": "Our DFT code, after the semilocal runs in VASP 6.6.1, with our own scripts for the search, the relaxations and the size correction", "known_error": "As it's run here, against 16 measured levels of s and p elements on a site (13 in Si or Ge), this method was 0.10 eV off on average, or 10% of the gap (42% at worst), and mostly too high, where guessing mid-gap is 31% off. That passed our mark. It gave no value for 2 more. The tests of the method as it's run here weren't blind: the calculation, and our rules for which values count, were refined after results on those cases had been seen, though nothing was fitted to them. Localised holes have come out over 1 eV too deep, which for Li in MgO is over 150% of the measured depth."}, "values": {"host_band_gap_eV": 2.55, "stable_charges": [4, 2, 0, -1, -2], "transition_levels": [{"charges": "+4/+2", "above_valence_band_eV": 0.24, "below_conduction_band_eV": 2.31}, {"charges": "+2/0", "above_valence_band_eV": 0.42, "below_conduction_band_eV": 2.13}, {"charges": "0/-1", "above_valence_band_eV": 0.56, "below_conduction_band_eV": 1.99}, {"charges": "-1/-2", "above_valence_band_eV": 0.93, "below_conduction_band_eV": 1.62}]}}}, "formation_energy_from_the_elements_in_mid_gap": {"about": "The guest comes from its element at 0 K, and any atom that it replaces returns to its own, so no compound limits their chemical potentials. The Fermi level is in the middle of HSE06's gap, and each method has its own lowest charge there. The elements have r²SCAN's structures and magnetic orders in each method, but for weak moments and moves worth under 0.05 eV, and any change that r²SCAN found in a larger supercell is added in each. Unless it's noted otherwise, the r²SCAN and rev-vdW-DF2 values are VASP's, shifted by our DFT code's difference from it on single points in r²SCAN. The HSE06 value comes from the same code and supercells as its levels, with no dispersion forces. The rev-vdW-DF2 value comes from single points in VASP on r²SCAN's structures and spins, at each charge within 0.5 eV of the lowest in r²SCAN. HSE06's and rev-vdW-DF2's formation energies haven't been checked against measurements.", "r²SCAN": {"program": "VASP, shifted towards our DFT code", "charge": -2, "energy_eV": 1.93}, "HSE06": {"program": "our DFT code", "charge": -2, "energy_eV": 1.98, "by_charge_with_fermi_level_at_valence_band_top_eV": {"+4": 2.15, "+2": 2.52, "0": 3.12, "−1": 3.56, "−2": 4.38}}, "rev-vdW-DF2": {"program": "VASP, shifted towards our DFT code", "charge": -2, "energy_eV": 1.72}, "agreement": {"on_the_sign": "they agree", "spread_eV": 0.26, "spread_as_percent_of_the_mean_size": 14}}, "explaining_quantities": {"about": "These are for the first supercell, and the charges that came out stable, except those whose energy is only an estimate. Each functional relaxes from the last one's structure, and stops once it's predicted to gain under 8 meV more (16 in r²SCAN, after its first step), so distances may be a few hundredths of an Å off its own minimum, or still the last one's. One k-point can split bonds that should be equal, by as much as 6% for a soft centre in a narrow gap, and so a splitting of that size doesn't show a real distortion. A guest's move off its site may be false too. Orbitals are Kohn–Sham ones at the supercell's one k-point, which misses the band edges, and count from that functional's own valence-band top with no correction for the cell's charge, so they aren't transition levels. The nearest atoms needn't all be bonded.", "host_band_edges_on_r²SCAN's_structure_with_the_mean_potentials_aligned": {"r²SCAN": {"valence_band_top_eV": 0.0, "conduction_band_bottom_eV": 2.06}, "HSE06": {"valence_band_top_eV": -0.28, "conduction_band_bottom_eV": 2.12}}, "host_static_permittivity_in_r²SCAN_principal_values": [10.2, 10.2, 10.2], "r²SCAN": {"moments_and_shares": "within VASP's atomic spheres", "nearest_atoms_of_the_replaced_atom_Å": {"P": [2.38, 2.38, 2.38, 2.38]}, "by_charge": {"+4": {"nearest_atoms_Å": {"P": [2.52, 2.64, 2.65, 2.69, 2.71, 2.81, 2.82], "Al": [2.54, 2.55], "In": [2.58]}, "guest_off_its_site_Å": 2.45, "largest_move_of_a_host_atom_Å": 2.32, "the_cell's_moment_μB": 0, "highest_filled_orbital": {"eV": -0.5, "percent_on_the_guest": 0}, "lowest_empty_orbital": {"eV": 1.44, "percent_on_the_guest": 0}}, "0": {"no_atom_moved_in_this_functional": true, "nearest_atoms_Å": {"P": [2.45, 2.46, 2.47, 2.48]}, "guest_off_its_site_Å": 0.01, "largest_move_of_a_host_atom_Å": 0.15, "the_cell's_moment_μB": 2, "moment_on_the_guest_μB": 0.03, "highest_filled_orbital": {"eV": -0.26, "percent_on_the_guest": 2}, "lowest_empty_orbital": {"eV": 0.2, "percent_on_the_guest": 4}}, "-1": {"nearest_atoms_Å": {"P": [2.39, 2.39, 2.46, 2.63]}, "guest_off_its_site_Å": 0.08, "largest_move_of_a_host_atom_Å": 0.2, "percent_of_the_trapped_carrier_on_the_guest": 3}, "-2": {"nearest_atoms_Å": {"P": [2.41, 2.42, 2.42, 2.42]}, "guest_off_its_site_Å": 0.01, "largest_move_of_a_host_atom_Å": 0.08, "the_cell's_moment_μB": 0, "highest_filled_orbital": {"eV": 0.17, "percent_on_the_guest": 4}, "lowest_empty_orbital": {"eV": 2.58, "percent_on_the_guest": 0}}}}, "HSE06": {"moments_and_shares": "Hirshfeld's and Voronoi's, in our DFT code", "nearest_atoms_of_the_replaced_atom_Å": {"P": [2.38, 2.38, 2.38, 2.39]}, "by_charge": {"+4": {"nearest_atoms_Å": {"P": [2.52, 2.63, 2.64, 2.68, 2.71, 2.8, 2.8], "Al": [2.54, 2.55], "In": [2.58]}, "guest_off_its_site_Å": 2.45, "largest_move_of_a_host_atom_Å": 2.32, "the_cell's_moment_μB": 0, "highest_filled_orbital": {"eV": -0.54, "percent_on_the_guest": 1}, "lowest_empty_orbital": {"eV": 1.9, "percent_on_the_guest": 0}}, "+2": {"nearest_atoms_Å": {"P": [2.51, 2.66, 2.68, 2.71, 2.73, 2.74, 2.8], "Al": [2.56, 2.56], "In": [2.58]}, "guest_off_its_site_Å": 2.52, "largest_move_of_a_host_atom_Å": 2.4, "the_cell's_moment_μB": 0, "highest_filled_orbital": {"eV": 0.11, "percent_on_the_guest": 0}, "lowest_empty_orbital": {"eV": 2.1, "percent_on_the_guest": 0}}, "0": {"nearest_atoms_Å": {"P": [2.45, 2.47, 2.48, 2.49]}, "guest_off_its_site_Å": 0.01, "largest_move_of_a_host_atom_Å": 0.16, "the_cell's_moment_μB": 2, "moment_on_the_guest_μB": 0.07, "highest_filled_orbital": {"eV": -0.24, "percent_on_the_guest": 5}, "lowest_empty_orbital": {"eV": 0.56, "percent_on_the_guest": 7}}, "-1": {"nearest_atoms_Å": {"P": [2.38, 2.38, 2.46, 2.63]}, "guest_off_its_site_Å": 0.08, "largest_move_of_a_host_atom_Å": 0.22, "the_cell's_moment_μB": 1, "moment_on_the_guest_μB": 0.03, "highest_filled_orbital": {"eV": 0.0, "percent_on_the_guest": 7}, "lowest_empty_orbital": {"eV": 0.72, "percent_on_the_guest": 7}}, "-2": {"nearest_atoms_Å": {"P": [2.42, 2.42, 2.42, 2.42]}, "guest_off_its_site_Å": 0.01, "largest_move_of_a_host_atom_Å": 0.07, "the_cell's_moment_μB": 0, "highest_filled_orbital": {"eV": 0.11, "percent_on_the_guest": 6}, "lowest_empty_orbital": {"eV": 2.95, "percent_on_the_guest": 1}}}}, "DD-RSH-CAM": {"moments_and_shares": "Hirshfeld's and Voronoi's, in our DFT code", "nearest_atoms_of_the_replaced_atom_Å": {"P": [2.38, 2.38, 2.38, 2.38]}, "by_charge": {"+4": {"nearest_atoms_Å": {"P": [2.52, 2.63, 2.64, 2.67, 2.7, 2.8, 2.8], "Al": [2.54, 2.55], "In": [2.59]}, "guest_off_its_site_Å": 2.44, "largest_move_of_a_host_atom_Å": 2.31, "the_cell's_moment_μB": 0, "highest_filled_orbital": {"eV": -0.54, "percent_on_the_guest": 1}, "lowest_empty_orbital": {"eV": 2.05, "percent_on_the_guest": 0}}, "+2": {"nearest_atoms_Å": {"P": [2.51, 2.65, 2.67, 2.7, 2.73, 2.74, 2.8], "Al": [2.56, 2.56], "In": [2.59]}, "guest_off_its_site_Å": 2.52, "largest_move_of_a_host_atom_Å": 2.4, "the_cell's_moment_μB": 0, "highest_filled_orbital": {"eV": 0.12, "percent_on_the_guest": 0}, "lowest_empty_orbital": {"eV": 2.27, "percent_on_the_guest": 0}}, "0": {"nearest_atoms_Å": {"P": [2.45, 2.47, 2.48, 2.49]}, "guest_off_its_site_Å": 0.01, "largest_move_of_a_host_atom_Å": 0.17, "the_cell's_moment_μB": 2, "moment_on_the_guest_μB": 0.07, "highest_filled_orbital": {"eV": -0.24, "percent_on_the_guest": 5}, "lowest_empty_orbital": {"eV": 0.78, "percent_on_the_guest": 7}}, "-1": {"nearest_atoms_Å": {"P": [2.38, 2.38, 2.46, 2.63]}, "guest_off_its_site_Å": 0.08, "largest_move_of_a_host_atom_Å": 0.21, "the_cell's_moment_μB": 1, "moment_on_the_guest_μB": 0.03, "highest_filled_orbital": {"eV": 0.01, "percent_on_the_guest": 7}, "lowest_empty_orbital": {"eV": 0.93, "percent_on_the_guest": 7}}, "-2": {"nearest_atoms_Å": {"P": [2.41, 2.41, 2.41, 2.42]}, "guest_off_its_site_Å": 0.01, "largest_move_of_a_host_atom_Å": 0.08, "the_cell's_moment_μB": 0, "highest_filled_orbital": {"eV": 0.11, "percent_on_the_guest": 7}, "lowest_empty_orbital": {"eV": 3.11, "percent_on_the_guest": 1}}}}}, "structure": {"host": {"relaxed_in": "r²SCAN", "relaxed_by": "our DFT code", "cell": {"a": 5.579}, "sites": [["In", "1a", 0, 0, 0], ["Al", "3c", 0, 0.5, 0.5], ["P", "4e", 0.261, 0.261, 0.261]], "starting_structure": "an ordered model of a disordered alloy, made by putting other elements into a structure from the Materials Project or the Crystallography Open Database and relaxing it with the learned potential PET-OMat"}, "defect_in_r²SCAN": {"supercell_vectors_Å": [[-5.579, -5.579, 5.579], [-5.579, 5.579, 5.579], [-5.579, 0.0, -11.159]], "the_16_nearest_atoms_from_the_guest_by_charge_Å": {"+4": [["P", -1.38, 1.49, -1.49], ["Al", 1.49, -1.47, -1.43], ["Al", 1.5, 1.44, 1.48], ["In", -1.45, -1.51, 1.51], ["P", 0.02, 2.64, -0.11], ["P", 0.02, 0.1, -2.65], ["P", -2.68, 0.13, -0.14], ["P", 2.71, 0.06, -0.06], ["P", 0.06, -2.81, -0.07], ["P", 0.06, 0.07, 2.82], ["Al", -4.1, -1.35, -1.47], ["Al", -4.13, 1.44, 1.34], ["Al", -1.39, -4.13, -1.42], ["Al", 1.39, -1.41, 4.14], ["In", 4.13, -1.43, 1.4], ["Al", -1.43, 1.36, 4.15]], "0": [["P", 1.6, -1.3, -1.32], ["P", -1.6, -1.31, 1.34], ["P", -1.6, 1.34, -1.31], ["P", 1.61, 1.35, 1.32], ["In", 0.0, -2.7, -2.7], ["In", 0.02, -2.7, 2.71], ["In", -0.03, 2.73, -2.71], ["In", 0.03, 2.74, 2.72], ["Al", -2.85, 0.01, -2.78], ["Al", -2.85, -2.79, 0.02], ["Al", 2.85, 0.01, 2.79], ["Al", 2.86, -2.79, -0.02], ["Al", 2.86, 0.01, -2.8], ["Al", -2.85, 0.01, 2.81], ["Al", -2.84, 2.83, 0.03], ["Al", 2.85, 2.83, -0.02]], "-1": [["P", -1.44, 1.34, -1.35], ["P", -1.44, -1.36, 1.34], ["P", 1.65, 1.29, 1.29], ["P", 1.7, -1.43, -1.41], ["In", 0.13, 2.71, 2.7], ["Al", -2.72, 2.78, -0.04], ["Al", -2.72, -0.07, 2.77], ["In", 0.05, -2.76, 2.75], ["In", 0.03, 2.76, -2.76], ["Al", -2.73, 0.05, -2.78], ["Al", -2.75, -2.78, 0.06], ["In", 0.05, -2.78, -2.76], ["Al", 2.91, 2.78, 0.0], ["Al", 2.91, 0.02, 2.78], ["Al", 2.94, 0.0, -2.82], ["Al", 2.95, -2.84, 0.0]], "-2": [["P", 1.5, -1.35, -1.32], ["P", -1.51, 1.34, -1.34], ["P", -1.49, -1.36, 1.33], ["P", 1.52, 1.33, 1.34], ["In", -0.03, 2.74, -2.74], ["In", 0.05, 2.74, 2.74], ["In", 0.05, -2.77, -2.75], ["In", -0.04, -2.77, 2.75], ["Al", -2.79, 0.03, -2.77], ["Al", -2.78, 2.77, -0.03], ["Al", 2.8, -0.06, -2.76], ["Al", -2.79, -0.06, 2.77], ["Al", 2.79, 2.77, 0.04], ["Al", 2.79, 0.03, 2.78], ["Al", -2.79, -2.8, 0.06], ["Al", 2.8, -2.8, -0.06]]}}}, "notes": {"on all the methods": ["Charges from +4 to −2 were calculated, in a supercell of 48 atoms whose images lie 9.7 Å apart. There, at one mean-value k-point, away from Γ, VASP relaxed 89 defect structures with PBEsol, and then, with r²SCAN, the best at each charge that the defect held. A relaxation stops, often at its first step in the second functional, once it is predicted to gain under 4 meV more in the first or 8 meV in the second (16 after its first step), and that gain is counted. One that runs out of steps may have up to 50 meV left. The size correction (after Kumagai and Oba) uses a static permittivity of 10.2. Of the structures in PBEsol, 44 began from random distortions, at charges of +4, +3, 0, −1 and −2, and 21 of these came to no usable end. Where PBEsol left other forms near the best there, the lowest few were relaxed in r²SCAN too. Last, ten in PBEsol began from the best structure of a nearby charge, which led to a lower state at a charge of +2. That stage, with its finds carried to nearby charges, lowered the first supercell's own state by 0.47 eV at +2.", "Only the nearest neighbours are listed, so longer bonds may be left out.", "Every value leaves out spin–orbit coupling, which in r²SCAN narrows the host's gap by 0.04 eV (2%).", "The host was relaxed with its symmetry kept. On a coarser k-mesh that both codes took, VASP's gap with the supercell's PAW files differs from our DFT code's in HSE06 by +0.001 eV (+0.1%), and in DD-RSH-CAM by +0.004 eV (+0.1%).", "DD-RSH-CAM's share of exact exchange comes from the electronic permittivity in r²SCAN, and wasn't made self-consistent. Fitted to the screening in the random-phase approximation on r²SCAN's bands, its inverse range is 1.23 Å⁻¹.", "The search can still miss a lower structure. In 91 settled defects of a random sample, twelve further random starting structures at each charge that they held lowered the least energy at some Fermi level by over 0.1 eV in 11, in r²SCAN's first supercell. The median of those falls was 0.4 eV (17% of the gap), and the largest 1.9 eV. Counting unstable charges too, 27 of 424 states fell by over 0.1 eV. This record's values include no such further random structures.", "At a charge of +2, the search's last stage replaced its earlier state, for a gain of under 0.5 eV. That earlier state could still be the lower in a larger supercell or a hybrid.", "To scale any error here, 0.1 eV is 4.2% of this crystal's gap in HSE06. The tests and other runs of ours that the methods' notes cite mostly used earlier builds of the programs."], "on r²SCAN": ["Aligned by the mean electrostatic potential, HSE06's valence-band top lies 0.28 eV below r²SCAN's, and its conduction-band bottom 0.06 eV above r²SCAN's, whose gap is 2.06 eV with the supercell's settings. Unless it is said below, a deep level stays put while those edges move, so its depth changes by that edge's shift.", "With r²SCAN, VASP also relaxed the states that are stable or nearly so in a larger supercell, of 96 atoms whose images lie 13.7 Å apart, and corrected them likewise. That changed their energies by +0.07 eV at +4, −0.13 eV at +3, −0.40 eV at +2, −0.24 eV at +1, −0.07 eV at 0, −0.04 eV at −1, −0.03 eV at −1 with the hole trapped and +0.01 eV at −2. The results include those changes, while the structures and the relaxation that follows a capture are the first cell's. Any other charge takes the change of the nearest one that was repeated without a trapped carrier. Counting from the valence-band top, the first cell alone gave (+4/0) at 0.20 eV; (0/−1) unsettled at 0.52 eV; (−1/−2) at 0.94 eV. Not all of that is settled.", "The level (0/−1) isn't settled, since if the localised hole comes out too deep, it comes out too near the valence band. The crossing (0/−2) doesn't depend on that, and lies 0.77 eV above the valence-band top. At the level (−1/−2) the hole is localised on a single P (one with 2 Al, 1 In and 1 Li neighbours). Its energy is taken from the orbital that it empties, in the distorted cell with that orbital filled, since r²SCAN would spread it out, and moves with the valence-band top from r²SCAN to HSE06. It isn't clear whether one of its orbitals shifts with a band edge from r²SCAN to HSE06, which leaves its donor level unsettled.", "At a charge of −2, it has 4 P at 2.42 Å, where Al had 4 P at 2.38 Å. At a charge of 0, with two unpaired electrons and 62% of the atoms' spin on four P, it has 4 P at 2.45 to 2.48 Å, where Al had 4 P at 2.38 Å. At a charge of +4, it has 7 P at 2.52 to 2.82 Å, 2 Al at 2.54 Å and 1 In at 2.58 Å, where Al had 4 P at 2.38 Å, and lies 2.4 Å off the site, and one P atom has moved 2.3 Å towards the defect's site, and two P have formed a bond of 2.28 Å. At a charge of −1 the defect has the localised hole. 44% of its orbital is on one P, with 22% in all on two more P nearby. The first P's 2 bonds to Al, of 2.32 Å, lengthen by 0.03 Å, its bond to Li, of 2.41 Å, lengthens by 0.22 Å, and its bond to In, of 2.48 Å, lengthens by 0.05 Å.", "At a charge of +2 it or the atoms near it can rearrange, but the best such structure that was found misses being stable by 0.04 eV where it comes nearest: it has 7 P at 2.50 to 2.80 Å, 2 Al at 2.56 Å and 1 In at 2.58 Å, where Al had 4 P at 2.38 Å, and lies 2.5 Å off the site, and one P atom has moved 2.4 Å towards the defect's site, and two P have formed a bond of 2.29 Å.", "These energies put the crystal 12 meV per atom above its competing phases of other formulas, which is within the functional's error, so it is taken as level with them, which narrows the chemical potentials' range or fixes them.", "The following capture's numbers are only for information, and aren't settled, since the carrier is loosely trapped, and in an earlier test in GaN such a one's emission came out 0.8 eV too low, or 23% of its gap. At a charge of −1 the defect can capture an electron from the conduction-band bottom, which frees 1.43 eV. The atoms then move, by 1.9 amu^½ Å in mass-weighted distance, and give 0.28 eV to phonons, so the emission peaks at 1.15 eV. Of that relaxation, 0.07 eV is the correction for the cell's size, mostly for the ions' polarisation beyond it. The motion and its forces are only those within the cell. By the forces that set off that motion, the phonons' mean energy is 38 meV, and so the Huang–Rhys factor is 7.3. That makes the band 0.24 eV wide at half its height in the cold, and 0.30 eV at 300 K. The two states' parabolas cross 1.2 eV up, which is the classical barrier to capture without light. Any error in HSE06's gap passes into these energies.", "These numbers aren't settled, and are only for information. Counted from the valence-band top, the runs put the level (+4/0) at 0.16 eV and the level (0/−1) at 0.56 eV.", "With the Fermi level less than 0.33 eV below the conduction-band bottom its energy is below zero, so it would form until it had pushed the Fermi level back.", "The size correction reaches 1.8 eV in the first supercell, so the energy at a charge of +4 is less sure. In GaN, two holes that spread as far over their neighbours as this one still came out about 0.2 eV too deep, or 6% of its gap, in the larger supercell. The charge −1 is stable by only 0.21 eV, which is within this method's error, so it may not be stable at all. HSE06 often makes so wide a gap too narrow, by a few tenths of an eV or, in the widest, by over 2 eV, so levels may lie further from one edge or both than is given, and one just inside the true gap may be missed. The edges' error also passes into the formation energies of charged states, and of those with a shallow or localised carrier.", "The chemical potentials rest on energies at 0 K in r²SCAN, by our DFT code, of the elements, the host and any competing phases, each relaxed within its symmetry and searched for lower magnetic states in small cells. Those phases were picked from lists of known and predicted crystals by earlier calculations and learned potentials' estimates, so one may have been missed. Unmeasured cells that seem to be only the host with a little of the guest weren't counted.", "The potentials depend on a compound of which our lists have no measured structure. If it isn't really so stable, the defect would usually cost less.", "At a charge of +4 it has moved so far that it is really an interstitial beside a vacancy.", "This Li has no valence electron left to give once the defect's charge is −2, so at +4 the further holes are on the host's atoms."], "on HSE06": ["Our DFT code then relaxed the perfect cell and ten of the defect's structures in HSE06, on the same lattice. The perfect cell's atoms moved by up to 0.01 Å, which gained 0.00 eV, and the defect's structures were given the same moves beforehand. The valence-band top and the gap of 2.40 eV are HSE06's by our DFT code for the crystal's own cell, whose atoms were relaxed likewise, but on a k-mesh and with its symmetry kept. That hardly changed the gap.", "At each structure's end our DFT code searched for a lower electronic state, with the net spin free. The atoms were held in that search, so it can miss a state that is lower only once they have moved. For the states that count it found none more than 0.03 eV lower.", "With r²SCAN, VASP also relaxed the states that are stable or nearly so in a larger supercell, of 96 atoms whose images lie 13.7 Å apart, and corrected them likewise. That changed their energies by +0.07 eV at +4, −0.13 eV at +3, −0.40 eV at +2, −0.24 eV at +1, −0.07 eV at 0, −0.03 eV at −1 and +0.01 eV at −2. HSE06 wasn't run in that cell, and its energies at those charges are given the same changes. Any other charge takes the change of the nearest one that was repeated without a trapped carrier. Where its own hole is spread and not trapped, that state takes the change of the one without it.", "As the Fermi level rises through the gap, the defect's charge goes from +4 to +2, then 0, then −1, then −2. (+4/+2) lies 0.19 eV above the valence-band top and 2.22 eV below the conduction-band bottom. It takes more than one electron at once (negative U), and there the charge +3 lies 0.17 eV higher. (+2/0) lies 0.30 eV above the valence-band top and 2.10 eV below the conduction-band bottom. It takes more than one electron at once (negative U), and there the charge +1 lies 0.29 eV higher. (0/−1) lies 0.43 eV above the valence-band top and 1.97 eV below the conduction-band bottom. (−1/−2) lies 0.82 eV above the valence-band top and 1.58 eV below the conduction-band bottom.", "Counting from the valence-band top, the study from r²SCAN's energies, in the same gap, has (+4/0) at 0.16 eV; (0/−1) unsettled at 0.56 eV; (−1/−2) at 0.98 eV. That study's energy at a charge of −1 isn't plain r²SCAN's, whose self-interaction tends to spread a carrier. The trapped hole's energy is taken from its orbital, as calculated in the same structure without that carrier. Not all of that study's levels are settled.", "At a charge of −2, it has 4 P at 2.42 Å, where Al had 4 P at 2.38 Å. At a charge of −1, with one unpaired electron and 47% of the atoms' spin on one P, it has 4 P at 2.38 to 2.63 Å, where Al had 4 P at 2.38 Å. At a charge of 0, with two unpaired electrons and 61% of the atoms' spin on four P, it has 4 P at 2.45 to 2.49 Å, where Al had 4 P at 2.38 Å. At a charge of +2, it has 7 P at 2.51 to 2.80 Å, 2 Al at 2.56 Å and 1 In at 2.58 Å, where Al had 4 P at 2.38 Å, and lies 2.5 Å off the site, and one P atom has moved 2.4 Å towards the defect's site, and two P have formed a bond of 2.28 Å. At a charge of +4, it has 7 P at 2.52 to 2.80 Å, 2 Al at 2.55 Å and 1 In at 2.58 Å, where Al had 4 P at 2.38 Å, and lies 2.4 Å off the site, and one P atom has moved 2.3 Å towards the defect's site, and two P have formed a bond of 2.28 Å.", "The defect's own relaxation in HSE06 gained 0.01 eV at +4, 0.01 eV at +3, 0.02 eV at +2, 0.04 eV at +1, 0.01 eV at 0, 0.01 eV at −1 and 0.01 eV at −2. With self-interaction taken out, the study in r²SCAN traps a hole 0.98 eV from the valence-band top, at a charge of −1. Methods can differ by half an eV or more on such a carrier, even on one structure.", "At a charge of −1 the defect can capture an electron from the conduction-band bottom, which frees 1.58 eV. The atoms then move, by 2.2 amu^½ Å in mass-weighted distance, and give 0.32 eV to phonons, so the emission peaks at 1.26 eV. Of that relaxation, 0.06 eV is the correction for the cell's size, mostly for the ions' polarisation beyond it. The motion and its forces are only those within the cell. By the forces that set off that motion, the phonons' mean energy is 37 meV, and so the Huang–Rhys factor is 8.8. That makes the band 0.25 eV wide at half its height in the cold, and 0.33 eV at 300 K. The two states' parabolas cross 1.2 eV up, which is the classical barrier to capture without light. Any error in HSE06's gap passes into these energies. Stiff modes rule the phonons' mean energy, so the Huang–Rhys factor is a lower bound. This hybrid's light, as it's calculated here, wasn't checked against measurement.", "That near the valence-band top, and at so high a charge, (+4/+2) may not lie in the gap at all, given the error of the correction for the cell's size.", "HSE06 often makes so wide a gap too narrow, by a few tenths of an eV or, in the widest, by over 2 eV, so levels may lie further from one edge or both than is given, and one just inside the true gap may be missed.", "The search can miss holes that are trapped on separate anions, and the hybrid was given a further start for them only where its notes say so, on one choice of atoms. So a state with several holes may lie lower than any here, by some tenths of an eV or more, which would move or add levels on the valence band's side.", "At a charge of +2 and +4 it has moved so far that it is really an interstitial beside a vacancy.", "This Li has no valence electron left to give once the defect's charge is −2, so at +2 and +4 the further holes are on the host's atoms."], "on DD-RSH-CAM": ["Our DFT code then relaxed the perfect cell and ten of the defect's structures in DD-RSH-CAM, on the same lattice. The perfect cell's atoms hardly moved. The valence-band top and the gap of 2.55 eV are DD-RSH-CAM's by our DFT code for the crystal's own cell, whose atoms were relaxed likewise, but on a k-mesh and with its symmetry kept. That hardly changed the gap. DD-RSH-CAM's share of exact exchange falls from 100% at short range to 13% at long range, which is the inverse of the crystal's electronic permittivity, and is half way between at 0.4 Å.", "At each structure's end our DFT code searched for a lower electronic state, with the net spin free. The atoms were held in that search, so it can miss a state that is lower only once they have moved. For the states that count it found none more than 0.03 eV lower.", "With r²SCAN, VASP also relaxed the states that are stable or nearly so in a larger supercell, of 96 atoms whose images lie 13.7 Å apart, and corrected them likewise. That changed their energies by +0.07 eV at +4, −0.13 eV at +3, −0.40 eV at +2, −0.24 eV at +1, −0.07 eV at 0, −0.03 eV at −1 and +0.01 eV at −2. DD-RSH-CAM wasn't run in that cell, and its energies at those charges are given the same changes. Any other charge takes the change of the nearest one that was repeated without a trapped carrier. Where its own hole is spread and not trapped, that state takes the change of the one without it.", "As the Fermi level rises through the gap, the defect's charge goes from +4 to +2, then 0, then −1, then −2. (+4/+2) lies 0.24 eV above the valence-band top and 2.31 eV below the conduction-band bottom. It takes more than one electron at once (negative U), and there the charge +3 lies 0.17 eV higher. (+2/0) lies 0.42 eV above the valence-band top and 2.13 eV below the conduction-band bottom.", "Counting from the valence-band top, the study from r²SCAN's energies, in HSE06's gap of 2.4 eV, has (+4/0) at 0.16 eV; (0/−1) unsettled at 0.56 eV; (−1/−2) at 0.98 eV. That puts (+4/0) 2.24 eV and (−1/−2) 1.43 eV below HSE06's conduction-band bottom. That study's energy at a charge of −1 isn't plain r²SCAN's, whose self-interaction tends to spread a carrier. The trapped hole's energy is taken from its orbital, as calculated in the same structure without that carrier. Not all of that study's levels are settled.", "At a charge of −2, it has 4 P at 2.41 Å, where Al had 4 P at 2.38 Å. At a charge of −1, with one unpaired electron and 46% of the atoms' spin on one P, it has 4 P at 2.38 to 2.63 Å, where Al had 4 P at 2.38 Å. At a charge of 0, with two unpaired electrons and 61% of the atoms' spin on four P, it has 4 P at 2.45 to 2.49 Å, where Al had 4 P at 2.38 Å. At a charge of +2, it has 7 P at 2.51 to 2.80 Å, 2 Al at 2.56 Å and 1 In at 2.59 Å, where Al had 4 P at 2.38 Å, and lies 2.5 Å off the site, and one P atom has moved 2.4 Å towards the defect's site, and two P have formed a bond of 2.28 Å. At a charge of +4, it has 7 P at 2.52 to 2.80 Å, 2 Al at 2.55 Å and 1 In at 2.59 Å, where Al had 4 P at 2.38 Å, and lies 2.4 Å off the site, and one P atom has moved 2.3 Å towards the defect's site, and two P have formed a bond of 2.27 Å.", "The defect's own relaxation in DD-RSH-CAM gained 0.01 eV at +4, 0.01 eV at +3, 0.02 eV at +2, 0.02 eV at +1, 0.01 eV at 0, 0.01 eV at −1 and 0.00 eV at −2. With self-interaction taken out, the study in r²SCAN traps a hole 0.98 eV from the valence-band top, at a charge of −1. Methods can differ by half an eV or more on such a carrier, even on one structure.", "The atoms then move, by 2.1 amu^½ Å in mass-weighted distance, and give 0.31 eV to phonons, so the emission peaks at 1.30 eV. Of that relaxation, 0.06 eV is the correction for the cell's size, mostly for the ions' polarisation beyond it. The motion and its forces are only those within the cell. By the forces that set off that motion, the phonons' mean energy is 37 meV, and so the Huang–Rhys factor is 8.6. That makes the band 0.25 eV wide at half its height in the cold, and 0.32 eV at 300 K. The two states' parabolas cross 1.4 eV up, which is the classical barrier to capture without light. Any error in DD-RSH-CAM's gap passes into these energies. Stiff modes rule the phonons' mean energy, so the Huang–Rhys factor is a lower bound. This hybrid's light, as it's calculated here, wasn't checked against measurement.", "That near the valence-band top, and at so high a charge, (+4/+2) may not lie in the gap at all, given the error of the correction for the cell's size.", "The search can miss holes that are trapped on separate anions, and the hybrid was given a further start for them only where its notes say so, on one choice of atoms. So a state with several holes may lie lower than any here, by some tenths of an eV or more, which would move or add levels on the valence band's side.", "At a charge of +2 and +4 it has moved so far that it is really an interstitial beside a vacancy.", "This Li has no valence electron left to give once the defect's charge is −2, so at +2 and +4 the further holes are on the host's atoms."]}, "run_times": ["HSE06 single point, with a search for lower states, in our DFT code, 2 runs (48 atoms): 29 to 54 s each on 8 vCPUs (AMD EPYC).", "HSE06 relaxation, with a search for lower states, in our DFT code, 11 runs (48 atoms): 34 to 2,274 s each on 8 vCPUs (AMD EPYC, Intel Xeon).", "HSE06 band edges of the host in our DFT code, 2 runs (8 atoms): 5 to 9 s each on 16 vCPUs (AMD EPYC).", "HSE06 relaxation of the host's own cell in our DFT code (8 atoms): 13 s on 8 vCPUs (AMD EPYC).", "DD-RSH-CAM single point, with a search for lower states, in our DFT code, 2 runs (48 atoms): 66 to 67 s each on 8 vCPUs (AMD EPYC, Intel Xeon).", "DD-RSH-CAM relaxation, with a search for lower states, in our DFT code, 11 runs (48 atoms): 33 to 1,074 s each on 8 vCPUs (AMD EPYC, Intel Xeon).", "DD-RSH-CAM band edges of the host in our DFT code, 2 runs (8 atoms): 6 to 10 s each on 16 vCPUs (AMD EPYC).", "DD-RSH-CAM relaxation of the host's own cell in our DFT code (8 atoms): 36 s on 8 vCPUs (Intel Xeon).", "HSE06 single point of a reference in our DFT code, 2 runs (1 atoms): 7 to 11 s each on 8 vCPUs (AMD EPYC).", "r²SCAN single point, with a search for lower states, in our DFT code, 5 runs (48 atoms): 22 to 168 s each on 8 vCPUs (AMD EPYC, Intel Xeon).", "r²SCAN single point of a reference in our DFT code, 2 runs (1 atoms): 4 to 7 s each on 8 vCPUs (AMD EPYC, Intel Xeon)."]}